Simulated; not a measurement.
{"formula": "GaF3", "space_group": "R-3c", "property": "an error bar on a formation energy", "method": {"name": "BEEF-vdW's ensemble, starting from the crystal as relaxed in r²SCAN", "program": "VASP 6.6.1", "settings": {"compare": "elements"}, "run_in": "BEEF-vdW", "as_run": ["Energies in BEEF-vdW, by VASP. Each spread is one standard deviation over its ensemble of functionals, with the structures and densities held.", "The crystal was relaxed again in BEEF-vdW, and its volume grew by 8.3%."], "by_quantity": ["formation energy: BEEF-vdW, with its ensemble's spread"], "in_general": "The crystal, its elements and competing phases are relaxed in BEEF-vdW, a trained functional with an ensemble of variants (Wellendorff et al., 2012). Of our 124 nonmagnetic compounds, 65% had a measured enthalpy within one spread. BEEF-vdW's formation enthalpies were 0.18 eV per atom too shallow for insulators, 0.12 for carbides, nitrides and borides, and about right for intermetallics. The spread misses errors that all variants share, as in NiO. VASP gives the energies, their parts, forces and stresses, and ASE makes the ensemble's members from the parts. Our own scripts step the structures to their minima, take differences between phases, and work out the members' spread and shares."}, "notes": ["Energies in BEEF-vdW, by VASP. Each spread is one standard deviation over its ensemble of functionals, with the structures and densities held.", "It wasn't set against any competing phase."], "caution": "Some of these results are doubtful; see the notes after them.", "values": {"formation_energy_in_BEEF-vdW_in_eV_per_atom": "-2.672 (relaxed again to a volume 8% larger than its ground state's)", "spread_of_the_formation_energy_over_BEEF-vdW's_ensemble_in_eV_per_atom": "0.216 (relaxed again to a volume 8% larger than its ground state's)"}, "structure": {"cell": {"a": 4.937, "c": 13.103}, "sites": [["Ga", "6b", 0, 0, 0], ["F", "18e", 0.3807, 0, 0.25]], "relaxed_in": "r²SCAN", "starting_structure": "a measured one from the Crystallography Open Database"}, "notes_on_the_results": {"notes": ["The crystal was relaxed again in BEEF-vdW, and its volume grew by 8.3%.", "Formation energy: −2.672 eV per atom, with a spread of 0.216, from α-Ga (space group Cmce) and F₂ molecules.", "In BEEF-vdW the crystal relaxed again to a volume 8% larger than its ground state's. So a difference from a value for the ground state's structure may be partly the structure's."], "on_the_method": {"uncertainty_of_the_calculation": {"formation energy": "0.22 eV per atom"}}}, "run_times": {"this_calculation": ["VASP, BEEF-vdW single point, 2 runs (8 atoms): 17 s (4×4×4 k-mesh, light settings) and 46 s (6×6×6 k-mesh) on 16 vCPUs (AMD EPYC).", "The learned potential PET-OMat, finite-difference Hessian to precondition DFT's relaxation (8 atoms): 10 s on 4 vCPUs (AMD EPYC).", "VASP, BEEF-vdW relaxation (8 atoms, 4×4×4 k-mesh, 5 steps): 91 s on 16 vCPUs (AMD EPYC).", "VASP, BEEF-vdW single point with its error ensemble, 3 runs: from 30 s (8 atoms, 6×6×6 k-mesh) to 3.0 min (2 atoms, 1 k-point) on 16 vCPUs, summing to 6.0 min.", "Together these used 2.3 vCPU-hours."]}}